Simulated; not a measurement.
{"formula": "Ag4Ni3Sb2O10", "space_group": "C2/m", "property": "altermagnetism and spin splitting", "method": {"name": "r²SCAN+U (U = 2.4 eV on Ni)", "program": "dft", "known_error": "Its classing of a given order agreed with a second analysis for all 137 antiferromagnets in our tests, so it is as sure as the calculated order and structure."}, "notes": ["The values leave out spin–orbit coupling.", "The remaining notes are on the crystal's structure and ground state.", "In our tests on oxides of divalent Mn or Ni, the gap in r²SCAN with a U was mostly too narrow, by up to 1.8 eV.", "r²SCAN+U can choose the wrong magnetic order, or give one to a crystal that really has none."], "structure": {"cell": {"a": 5.312, "b": 15.271, "c": 6.505, "beta": 105.9}, "sites": [["Ag", "4g", 0, 0.1002, 0], ["Ag", "4g", 0, 0.3019, 0], ["Ni", "2c", 0, 0, 0.5], ["Ni", "4h", 0, 0.1999, 0.5], ["Sb", "4h", 0, 0.3992, 0.5], ["O", "4i", 0.3996, 0, 0.6651], ["O", "8j", 0.1065, 0.3039, 0.334], ["O", "8j", 0.1238, 0.1, 0.3352]], "relaxed_in": "r²SCAN+U (U = 2.4 eV on Ni)", "starting_structure": "a guess, made by putting other elements into another crystal's structure, and relaxing or resizing it with learned potentials"}, "values": {"is_altermagnet": false, "largest_spin_moment_within_a_sphere_μB": 1.69}, "ground_state": {"method": "r²SCAN+U", "program": "dft", "energy_above_hull_meV_per_atom": 0, "magnetic_order": "antiferromagnetic"}, "notes_on_the_results": {"notes": ["In the calculated order, spins are opposed in half of the Ni2–Ni2 pairs at 3.07 Å. An element's sites are numbered as they come in the structure. The real crystal's pattern can be another.", "It isn't an altermagnet, since a translation takes one spin's atoms to the other's, which makes the two spins' bands the same at every k-point. None of the orders that were searched is one."]}}